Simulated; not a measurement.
{"material": "amorphous Ti₆₂Zr₃₈ oxide", "nominal_atomic_percent": {"O": 66.67, "Ti": 20.67, "Zr": 12.67}, "how_its_cells_were_made": "The learned potential PET-MAD-S 1.6 cooled 6 melts of about 102 atoms (starting temperature 3300 to 3900 K) at 73 to 86 K/ps, with its pressure corrected to DFT's, to 45% of their starting temperature, and then to 300 K in a few ps. VASP, in r²SCAN+rVV10 without spin, then relaxed each glass's atoms and volume at 0 K. Springs kept the hot anions from pairing. So fast a quench leaves more disorder than a real glass has, and the composition may really crystallise or unmix.", "cell": "Number 4 of 6. One cell's values scatter about the glass's.", "atoms_in_the_cell": {"O": 68, "Ti": 21, "Zr": 13}, "structure": {"method": "A learned potential's quench, last relaxed in r²SCAN+rVV10 by our DFT code.", "cubic_cell_side_angstrom": 10.51, "positions_angstrom": {"O": [[5.78, 0.89, 8.34], [8.61, 7.02, 2.47], [8.56, 1.86, 2.73], [5.19, 0.56, 5.5], [1.84, 5.24, 3.43], [4.27, 4.57, 0.02], [4.22, 7.18, 0.61], [6.09, 7.98, 2.78], [9.58, 9.24, 0.9], [4.24, 10.23, 2.75], [4.03, 3.02, 4.02], [2.32, 1.0, 1.76], [0.25, 0.27, 3.24], [1.73, 2.63, 6.19], [4.83, 1.83, 0.2], [8.55, 4.5, 3.0], [9.05, 6.77, 10.38], [0.7, 2.83, 3.09], [1.77, 6.02, 0.12], [10.24, 6.11, 8.31], [5.53, 2.81, 6.63], [7.63, 2.24, 5.39], [10.12, 3.2, 7.92], [9.92, 8.63, 6.31], [2.42, 0.94, 4.47], [7.99, 10.42, 9.55], [7.68, 7.24, 5.24], [3.24, 0.55, 7.2], [10.5, 0.77, 8.53], [1.63, 8.58, 8.68], [6.94, 5.41, 0.54], [5.66, 6.53, 6.57], [4.0, 4.75, 6.87], [2.79, 8.96, 4.9], [4.66, 9.9, 9.95], [2.77, 3.48, 1.61], [9.05, 4.27, 10.02], [6.34, 4.71, 4.82], [7.25, 2.29, 10.3], [8.25, 1.65, 7.68], [3.59, 6.49, 8.68], [10.06, 3.44, 5.06], [8.27, 9.68, 3.65], [5.54, 8.67, 5.19], [2.73, 7.48, 2.74], [10.51, 4.95, 1.57], [6.08, 4.63, 8.7], [7.98, 4.59, 7.04], [1.82, 4.48, 8.52], [7.52, 9.91, 6.65], [6.98, 10.46, 1.49], [0.75, 3.08, 10.16], [0.69, 8.36, 3.69], [10.16, 1.13, 0.67], [6.71, 8.14, 0.1], [4.98, 5.75, 2.54], [6.0, 1.45, 3.29], [7.59, 7.51, 8.2], [10.4, 6.16, 4.56], [9.78, 8.9, 8.75], [3.58, 2.73, 8.43], [1.78, 6.97, 6.44], [4.14, 8.5, 7.44], [5.85, 3.45, 1.94], [10.1, 0.82, 5.92], [3.71, 6.46, 4.91], [2.22, 0.81, 9.59], [2.07, 9.09, 0.71]], "Ti": [[0.73, 1.62, 4.62], [3.64, 6.7, 6.78], [6.89, 8.08, 6.59], [9.35, 10.31, 7.22], [0.52, 5.05, 9.8], [3.98, 0.99, 9.07], [1.31, 2.44, 1.39], [6.6, 1.19, 6.76], [8.42, 8.57, 10.13], [5.89, 6.97, 1.25], [8.79, 5.59, 1.41], [5.89, 3.63, 0.2], [8.98, 3.1, 6.48], [3.65, 4.64, 8.79], [3.92, 9.69, 6.05], [9.14, 0.29, 2.28], [6.44, 0.43, 10.38], [1.82, 6.92, 4.33], [6.01, 4.57, 6.71], [10.48, 4.59, 3.55], [0.4, 7.64, 7.59]], "Zr": [[3.06, 5.64, 1.74], [4.18, 1.9, 2.35], [9.3, 7.95, 4.12], [7.15, 3.1, 3.58], [3.69, 2.29, 5.77], [3.39, 8.33, 9.71], [5.62, 6.6, 4.3], [0.61, 9.93, 10.1], [1.49, 2.35, 8.18], [2.23, 9.63, 2.9], [9.18, 2.17, 9.61], [7.94, 5.62, 8.93], [6.12, 9.97, 3.52]]}}, "density": {"method": "The volume that VASP's r²SCAN+rVV10 gave after the learned potential's quench.", "known_error": "It was 4% from the measured density (root mean square) in 45 oxide glasses and dense films.", "g_per_cm3": 4.69}, "thermal_conductivity": {"method": "Calculated by the harmonic theory of Allen and Feldman, in r²SCAN+rVV10 without spin, by our plane-wave PAW DFT code. That relaxed the cell's atoms again at its volume, to 0.003 eV/Å, and found its force constants by perturbation theory, at 500 eV and Γ. They were interpolated to 4×4×4 wavevectors, with the long-ranged forces of the Born charges. A mode's diffusivity sums its couplings to the others by the heat flux, and we gave that sum's delta function a Gaussian's standard deviation of 1.2 meV, which is four spacings of the lower half of the modes. The modes have Bose–Einstein statistics, and the structure is frozen at every temperature. Anharmonicity, the long free paths of sound waves, any electrons' heat and a film's interfaces are left out.", "known_error": "It usually reads low, and it failed its check on films. For about 55 bulk oxide glasses at room temperature, it gave a median 0.8 of the measured value, and 0.65 to 1.1 for eight in ten. About a quarter of those were measured as diffusivities, which we multiplied by our own heat capacities. For 19 oxide and nitride films the median was 0.8 too, but that range was 0.5 to 1.6, and it predicted the changes between one laboratory's films no better than assuming none. In–Zn and In–Ga–Zn oxides read 0.45 to 0.75, and no oxide of Hf or Zr could be checked. Other temperatures are nearly unchecked, and the cold values can be much lower still, as Si₃N₄'s was at 100 K.", "at_300_k_w_per_m_k": 1.21, "along_x_y_and_z_at_300_k_w_per_m_k": [1.23, 1.25, 1.16], "by_temperature_w_per_m_k": {"100 K": 0.531, "150 K": 0.791, "200 K": 0.981, "250 K": 1.12, "300 K": 1.21, "400 K": 1.33, "500 K": 1.4, "600 K": 1.44}}, "dielectric_response": {"method": "Perturbation theory in r²SCAN+rVV10 by our DFT code, on a shifted 2×2×2 mesh, with the ions' part from the harmonic modes at Γ. One soft mode can dominate that part in a cell.", "known_error": "These weren't themselves checked against measurements. In 356 oxide cells both constants were a median 2% above those of a method in VASP, whose static constant erred by about 25% against measured oxides. That one was 1.6 to 1.8 times too high for five of nine films with much La or Zr, and only 0.4 to 0.6 of the four highest measured constants, those of Nb₂O₅, SrTa₂O₆, LaLuO₃ and a bismuth borate.", "electronic_dielectric_constant": 5.43, "static_dielectric_constant": 30.2, "mean_born_charges_e": {"O": -2.67, "Ti": 5.21, "Zr": 5.55}}, "run_times": ["r²SCAN+rVV10 relaxation, perturbation theory with a field and Allen–Feldman sums in our DFT code (102 atoms): 532 s on 16 vCPUs (AMD EPYC)."]}